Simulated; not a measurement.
{"formula": "FePdPtCu", "space_group": "I-4m2", "property": "magnetic moments under pressure", "method": {"name": "r²SCAN, from cells of slightly less and more volume with the shape and atoms relaxed, at 0 K", "program": "dft", "known_error": "In our tests of r²SCAN on three strongly magnetic metals, the net moment's fall with pressure was within 12% of the measured one in two of them, but three times too small in YFe₂, and in 29 crystals whose d ln m/d ln V was 1 or more, another meta-GGA found no magnetic order in half, and typically differed by a factor of two in the rest."}, "notes": ["The values leave out spin–orbit coupling.", "The remaining notes are on the crystal's structure and ground state.", "r²SCAN can give a metal moments that are too large, or that the real one lacks, and can choose the wrong order."], "values": {"log_moment_slope_with_log_volume": 0.23, "hydrostatic_bulk_modulus_GPa": 200}, "structure": {"cell": {"a": 3.953, "c": 6.954}, "sites": [["Fe", "2a", 0, 0, 0], ["Pd", "2c", 0, 0.5, 0.25], ["Pt", "2d", 0, 0.5, 0.75], ["Cu", "2b", 0, 0, 0.5]], "relaxed_in": "r²SCAN", "starting_structure": "a calculated one from the Alexandria database"}, "ground_state": {"method": "r²SCAN", "program": "dft", "energy_above_hull_meV_per_atom": 0, "magnetic_order": "ferromagnetic"}, "notes_on_the_results": {"notes": ["With 2% less and more volume (steps of 0.02 in ln V), and the shape and atoms relaxed, in the same magnetic order, the pressure changes by +4.20 and −3.79 GPa, which is a bulk modulus of 200 GPa. Each 1% of volume changes a by 0.34% and c by 0.32%.", "The integral of the spin density's size, which is 1.11 μB per atom, changes by −0.47% when squeezed and by +0.44% when stretched, so d ln m/d ln V is 0.23. The net moment changes by −0.015 and +0.015 μB per formula unit."]}, "run_times": {"this_property": ["r²SCAN relaxation in a fixed cell, 5 runs (4 atoms, 3,888 k-points, spin-polarised, 1 step): 15 to 19 s each on 16 vCPUs (AMD EPYC), summing to 85 s."]}}